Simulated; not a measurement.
{"formula": "Na3La2ScSe6", "space_group": "C2/m", "property": "spin–orbit splittings at the band edges", "method": {"name": "r²SCAN with spin–orbit coupling", "program": "dft", "known_error": "In our tests on 11 semiconductors with no atom heavier than tellurium, r²SCAN's split-off energies were typically 5% under the measured ones (in Carrier and Wei, arXiv:cond-mat/0403409), while its gaps are usually too narrow, and its spin splittings have had only one test against measurement (Sakano et al., arXiv:1205.3005)."}, "notes": ["The bands, and so the gap, were made self-consistent with spin–orbit coupling, with no atom moved.", "The crystal has an inversion, which with time reversal keeps every level twofold, so no band's spins are split.", "Coordinates of k are in the reciprocal axes of the conventional cell.", "The remaining notes are on the crystal's structure and ground state.", "The gap in r²SCAN+rVV10 is typically 20 to 30% too narrow, by our tests."], "structure": {"cell": {"a": 7.294, "b": 12.64, "c": 7.268, "beta": 109.67}, "sites": [["Na", "2a", 0, 0, 0], ["Na", "4g", 0, 0.332, 0], ["La", "4h", 0, 0.1665, 0.5], ["Sc", "2d", 0, 0.5, 0.5], ["Se", "4i", 0.2685, 0, 0.7321], ["Se", "8j", 0.2338, 0.3447, 0.7356]], "relaxed_in": "r²SCAN+rVV10", "starting_structure": "a calculated one from the Alexandria database"}, "values": {"r²SCAN_gap_without_the_coupling_eV": 2.24, "r²SCAN_gap_with_the_coupling_eV": 2.11, "valence_top_at": "Γ", "conduction_bottom_at": "zone-boundary point k = (0, 1, 0)", "valence_split_off_energy_eV": 0.39, "valence_spin_splitting_meV": 0, "valence_spin_splitting_coefficient_α_eV_Å": 0, "conduction_spin_splitting_meV": 0, "conduction_spin_splitting_coefficient_α_eV_Å": 0}, "ground_state": {"method": "r²SCAN+rVV10", "program": "dft", "energy_above_hull_meV_per_atom": 24, "magnetic_order": "none"}, "notes_on_the_results": {"notes": ["Without the coupling, the valence edge at Γ has three levels within 54 meV. With it, the second pair of levels there lies 45 meV lower than the first, and the third 412 meV lower. That fits one threefold level which the crystal field has split, with a split-off energy of 387 meV, though the levels' orbitals weren't examined.", "Without the coupling, the conduction edge isn't a threefold level that lies clear of the other bands, so it gets no split-off energy."]}, "run_times": {"this_property": ["r²SCAN single point, 2 runs (12 atoms): 23 s (36 k-points) and 33 s (5×5×5 k-mesh) on 4 vCPUs (Intel Xeon).", "r²SCAN single point with band energies, 2 runs (12 atoms, 36 k-points): 6 s (bands at 80 k-points) and 15 s (bands at 55 k-points) on 16 vCPUs.", "r²SCAN single point with band energies (12 atoms, 36 k-points, bands at 15 k-points): 16 s on 4 vCPUs (Intel Xeon).", "r²SCAN+SOC single point with band energies (12 atoms, 36 k-points, with a search for the band edges over many further k-points): 15 s on 16 vCPUs (AMD EPYC).", "Together these used 14 vCPU-minutes."]}}